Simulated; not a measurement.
{"formula": "YbNi2P2", "space_group": "I4/mmm", "property": "Bader charges", "method": {"name": "r²SCAN, with Bader's analysis of the density", "program": "our DFT code", "known_error": "In our tests on over 100 crystals, our DFT code's and VASP's mean charges of an element differed by 0.01 e in the median, and by about 0.3 e at most, in perchlorates, where our DFT code's match a calculation with all the electrons."}, "notes": ["A Bader charge is not an oxidation state: in a salt it's usually smaller, and in an alloy it also counts how the atoms share the space.", "Our own script averages the atoms' charges, and gives any maximum of the density on a bond between two like atoms of a non-metal or metalloid to those atoms.", "Electrons between the atoms, as in an electride, count as an atom's unless the density has a maximum there.", "The values leave out spin–orbit coupling.", "The remaining notes are on the crystal's structure and ground state.", "r²SCAN binds trivalent Yb too weakly, by about 0.6 eV for each Yb atom beyond its usual error, and divalent YbCl₂ by 0.4, in our tests against measurement. It also puts Yb's filled 4f levels too high, which narrows the gap of a compound of divalent Yb or closes it."], "caution": "The crystal's structure or ground state is in some doubt; see the notes after the results.", "values": {"mean_charges_e": {"Yb": 1.47, "Ni": 0.0, "P": -0.73}, "mean_basin_volumes_Å3": {"Yb": 13.9, "Ni": 11.3, "P": 16.0}}, "structure": {"cell": {"a": 3.835, "c": 9.323}, "sites": [["Yb", "2a", 0, 0, 0], ["Ni", "4d", 0, 0.5, 0.25], ["P", "4e", 0, 0, 0.3775]], "relaxed_in": "r²SCAN", "starting_structure": "a calculated one from the Materials Project"}, "ground_state": {"method": "r²SCAN", "program": "our DFT code", "energy_above_hull_meV_per_atom": 0, "magnetic_order": "none"}, "notes_on_the_results": {"notes": ["The remaining notes are on the crystal's structure and ground state.", "One compound that might be among its lowest competing phases, Yb₂Ni₇P₄ (structure by analogy, space group Pmn2_1, with 26 atoms in its primitive cell), went uncalculated, so the energy above the hull may be too low.", "Spin–orbit coupling takes the ground state's density of states at the Fermi level from 0.54 to 0.80 per eV per atom. So large a change may come from a sharp peak, and is then unreliable."]}, "run_times": {"this_property": ["Our DFT code, r²SCAN single point with Bader charges (5 atoms, 1,600 k-points): 14 s on 4 vCPUs (AMD EPYC)."]}}